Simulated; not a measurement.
{"formula": "SrTe", "space_group": "Fm-3m", "property": "surface energy and band edges", "of": {"face": "(1 1 0)", "termination": "half a plane of SrTe, with SrTe at 2.36 Å beneath it as cut"}, "method": {"name": "r²SCAN+rVV10 on a slab, with HSE06 for the band edges that are marked so", "program": "dft", "known_error": "In our tests on ten faces, ionisation energies were on average 0.4 eV off in HSE06 and 0.8 in r²SCAN, and up to 1.1 and 1.7 too low (MgO), and seven faces' affinities 0.3 and 0.4 eV off on average, and up to 0.9 and 1.2; the surface energy is untested."}, "notes": ["The cut leaves half of one plane on each side, and a face that ends in a whole plane can have very different values.", "The cut breaks 12.7 Sr–Te (3.33 Å) bonds per nm², for the two new faces together.", "The slab is bare and stoichiometric. A learned potential (PET-OMat) chose its cut and starting positions, from which r²SCAN+rVV10 relaxed it, with its middle held. A reconstruction may have been missed.", "The remaining notes are on the crystal's structure and ground state.", "The gap in r²SCAN+rVV10 is typically 20 to 30% too narrow, by our tests.", "With spin–orbit coupling a gap in r²SCAN+rVV10 is usually too narrow, so it needn't be nearer the real one than the gap without."], "structure": {"cell": {"a": 6.666}, "sites": [["Sr", "4a", 0, 0, 0], ["Te", "4b", 0.5, 0.5, 0.5]], "relaxed_in": "r²SCAN+rVV10", "starting_structure": "a calculated one from the Materials Project", "slab": {"atoms": 40, "thickness_A": 23.6, "surface_cell": {"a": 6.67, "b": 9.43, "gamma": 90.0}}}, "values": {"surface_energy_J_per_m2": 0.64, "ionisation_energy_eV": 4.73, "electron_affinity_eV": 2.65, "ionisation_energy_hse06_eV": 4.93, "electron_affinity_hse06_eV": 2.48, "gap_at_face_eV": 2.08, "tensile_surface_stress_averaged_over_directions_N_per_m": 0.4, "outer_atoms_move_out_from_slab_middle_A": {"Sr": -0.25, "Te": 0.01}}, "measured": ["Measured on SrTe (Fm-3m): electron affinity 2.4 eV (temperature dependence of conductivity and thermionic emission)."], "ground_state": {"method": "r²SCAN+rVV10", "program": "dft", "energy_above_hull_meV_per_atom": 0, "magnetic_order": "none"}, "notes_on_the_results": {"notes": ["The values leave out spin–orbit coupling, which takes the crystal's gap from 2.08 to 1.81 eV, and can move both band edges.", "Another cut of this face gives 0.76 J/m²."]}, "run_times": {"this_property": ["The learned potential PET-OMat, first guess at the structure, which DFT may not use (2 atoms): 15 s on 4 vCPUs (AMD EPYC).", "The learned potential PET-OMat, screening and relaxations of candidate slabs, 3 runs (at most 128 atoms): from 32 s (1 face) to 42 s (8 faces) on 16 vCPUs (AMD EPYC), summing to 1.8 min.", "r²SCAN+rVV10 relaxation in a fixed cell (10 atoms, 16 k-points, cell with vacuum, 4 steps): 17 s on 4 vCPUs (AMD EPYC).", "r²SCAN+rVV10 relaxation in a fixed cell, 9 runs (cell with vacuum): from 8 s (14 atoms, 16 k-points, 4 steps) to 73 s (56 atoms, 6 k-points, 4 steps) on 16 vCPUs (AMD EPYC), summing to 4.0 min.", "r²SCAN+rVV10 single point, 14 runs: from 5 s (2 atoms, 200 k-points) to 50 s (28 atoms, 4 k-points, cell with vacuum) on 4 vCPUs (AMD EPYC), summing to 4.5 min.", "r²SCAN+rVV10 single point, 6 runs (cell with vacuum): from 12 s (20 atoms, 16 k-points) to 53 s (40 atoms, 8 k-points) on 16 vCPUs (AMD EPYC), summing to 3.2 min.", "r²SCAN+rVV10 single point with band energies, 5 runs (cell with vacuum): from 9 s (14 atoms, 25 k-points, bands at 17 k-points) to 2.4 min (56 atoms, 8 k-points, bands at 14 k-points) on 16 vCPUs (AMD EPYC), summing to 4.6 min.", "r²SCAN+rVV10 single point with band energies (2 atoms, 5×5×5 k-mesh, bands at 1 k-point): 5 s on 4 vCPUs (AMD EPYC).", "HSE06 single point with band energies (2 atoms, 5×5×5 k-mesh, bands at 1 k-point): 4 s on 16 vCPUs (AMD EPYC).", "HSE06 single point, 5 runs (cell with vacuum): from 35 s (10 atoms, 9 k-points) to 16 min (28 atoms, 4 k-points) on 16 vCPUs (AMD EPYC), summing to 36 min.", "Together these used 14 vCPU-hours.", "These runs were for 5 cuts of its faces together."]}}